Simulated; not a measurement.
{"formula": "CuP10", "space_group": "P-1", "property": "point defect", "of": {"defect": "P vacancy", "site": ["P", "2i", 0.1725, 0.1276, 0.0086]}, "method": {"name": "DD-RSH-CAM supercell at one k-point, with the atoms held where r²SCAN+rVV10 left them after a search in PBEsol, and corrected for its size", "program": "VASP 6.6.1, with our DFT code for the band gap and the permittivities, and pydefect 0.10.1 for the correction"}, "notes": ["The remaining notes are on the crystal's structure and ground state.", "The gap in r²SCAN+rVV10 is typically 20 to 30% too narrow, by our tests."], "caution": "Some of these results are doubtful; see the notes after them.", "values": {"host_band_gap_eV": 1.73, "stable_charges": [1, 0, -1], "transition_levels": [{"charges": "+1/0", "above_valence_band_eV": 0.01, "below_conduction_band_eV": 1.72}, {"charges": "0/-1", "above_valence_band_eV": 0.75, "below_conduction_band_eV": 0.97}]}, "structure": {"cell": {"a": 7.114, "b": 11.495, "c": 11.83, "alpha": 68.08, "beta": 83.5, "gamma": 84.02}, "sites": [["Cu", "2i", 0.2294, 0.1176, 0.468], ["Cu", "2i", 0.2262, 0.823, 0.7524], ["P", "2i", 0.0542, 0.3203, 0.9201], ["P", "2i", 0.0547, 0.5482, 0.6916], ["P", "2i", 0.0619, 0.8305, 0.462], ["P", "2i", 0.0672, 0.1018, 0.2005], ["P", "2i", 0.1626, 0.8968, 0.2638], ["P", "2i", 0.1672, 0.6307, 0.5004], ["P", "2i", 0.1725, 0.1276, 0.0086], ["P", "2i", 0.1848, 0.355, 0.7338], ["P", "2i", 0.2258, 0.4393, 0.9776], ["P", "2i", 0.2491, 0.2044, 0.259], ["P", "2i", 0.2504, 0.9054, 0.5453], ["P", "2i", 0.239, 0.6117, 0.795], ["P", "2i", 0.4796, 0.4271, 0.2918], ["P", "2i", 0.4892, 0.6497, 0.0567], ["P", "2i", 0.4766, 0.9063, 0.2677], ["P", "2i", 0.4881, 0.1594, 0.5327], ["P", "2i", 0.4794, 0.6381, 0.5127], ["P", "2i", 0.4849, 0.1471, 0.0131], ["P", "2i", 0.4925, 0.8862, 0.7923], ["P", "2i", 0.5002, 0.6278, 0.2487]], "relaxed_in": "r²SCAN+rVV10", "starting_structure": "a calculated one from the Materials Project"}, "ground_state": {"method": "r²SCAN+rVV10", "program": "our DFT code", "energy_above_hull_meV_per_atom": 0, "magnetic_order": "none"}, "notes_on_the_results": {"notes": ["Charges from +3 to −1 were calculated, in a supercell of 88 atoms whose images lie 12.9 Å apart. There, at one mean-value k-point, away from Γ, VASP relaxed 17 defect structures with PBEsol, and then, with r²SCAN+rVV10, the best at each charge that the defect held. A relaxation stops, often at its first step in the second functional, once it is predicted to gain under 4 meV more in the first or 8 meV in the second, and that gain is counted. One that runs out of steps may have up to 50 meV left. The size correction (after Kumagai and Oba) uses a static permittivity of 7.8 to 12.4 by axis. Of three sites it is on the one that is lowest at a charge of +1, by 0.46 and 0.95 eV in PBEsol. Its other charges were started only there, and on another site its levels may differ. Of the 20 sites that P has, only three were calculated.", "VASP then ran DD-RSH-CAM on three of the defect's structures and on the perfect cell, with the atoms held. Those are the states that were stable in r²SCAN or might become so, and the hybrid hasn't tested any other charge. The valence-band top is the perfect cell's highest level, moved by r²SCAN's step from its k-point to the true top, and the gap of 1.7 eV is DD-RSH-CAM's by our DFT code. DD-RSH-CAM's share of exact exchange falls from 100% at short range to 11% at long range, which is the inverse of the crystal's electronic permittivity, and is half way between at 0.4 Å. In our tests DD-RSH-CAM gives Cu₂O its measured gap, but makes those of CuCl, CuBr and CuI 0.5 to 0.8 eV too wide.", "As the Fermi level rises through the gap, the defect's charge goes from +1 to 0, then −1. (+1/0) lies 0.01 eV above the valence-band top and 1.72 eV below the conduction-band bottom. (0/−1) lies 0.75 eV above the valence-band top and 0.97 eV below the conduction-band bottom.", "Counting from the valence-band top, the study from r²SCAN+rVV10's energies, in HSE06's gap of 1.7 eV, has (+1/0) at 0.27 eV; (0/−1) at 0.43 eV. That puts (+1/0) 1.40 eV and (0/−1) 1.25 eV below HSE06's conduction-band bottom.", "At a charge of +1, one P atom nearby moves 1.0 Å, to lie between two empty sites, and then has 3 P at 2.23 to 2.32 Å, while one other P atom moves 0.8 Å away from the site. At a charge of 0, with one unpaired electron and 49% of the atoms' spin on two P, one P atom nearby moves 1.9 Å, into the empty site (so that the vacancy is then on that atom's site), and then has 3 P at 2.25 to 2.28 Å. At a charge of −1, one P atom nearby moves 1.9 Å, into the empty site (so that the vacancy is then on that atom's site), and then has 3 P at 2.27 Å.", "At a charge of 0 and −1 the vacancy has moved from the site that is named to a neighbouring one, which may be of another kind. Only the nearest neighbours are listed, so longer bonds may be left out.", "The level (+1/0) lies so near the valence-band top that the charge +1 may not be stable."], "on_the_method": {"known_error": "This sort of defect wasn't checked systematically, but donors' levels deeper than 0.1 eV were 0.4 eV from measured ones on average, and anion vacancies' 0.2 eV."}}, "run_times": {"this_property": ["Our DFT code, r²SCAN DFPT permittivity and Born charges with their ground state (44 atoms, 36 k-points, further k-points of its own for the field's response): 4.6 min on 16 vCPUs (AMD EPYC).", "Our DFT code, RPA@r²SCAN dielectric matrix at one q-point with its ground state (44 atoms, 2 k-points, 3,711 empty bands, 100 eV screening cutoff): 7.2 min on 16 vCPUs (AMD EPYC).", "Our DFT code, DD-RSH-CAM single point (44 atoms, 8 k-points): 5.5 min on 32 vCPUs (AMD EPYC).", "Our DFT code, DD-RSH-CAM's screened stand-in single point with band energies (44 atoms, 8 k-points, bands at 5 k-points): 8.7 min on 32 vCPUs (Intel Xeon).", "Our DFT code, r²SCAN single point, 2 runs (44 atoms): 15 s (12 k-points) and 27 s (54 k-points) on 16 vCPUs (AMD EPYC).", "Our DFT code, r²SCAN single point with band energies, 3 runs (44 atoms, 12 k-points): from 28 s (bands at 45 k-points) to 51 s (bands at 84 k-points) on 16 vCPUs (AMD EPYC), summing to 1.9 min.", "Our DFT code, HSE06 single point with band energies (44 atoms, 8 k-points, bands at 5 k-points): 7.0 min on 32 vCPUs (AMD EPYC).", "Our DFT code, r²SCAN single point with band energies (44 atoms, 24 k-points, bands at 4 k-points): 15 s on 16 vCPUs (AMD EPYC).", "Our DFT code, r²SCAN DFPT Γ-point phonons, permittivity and Born charges with their ground state (44 atoms, 36 k-points, further k-points of its own for the field's response): 10 min on 16 vCPUs (AMD EPYC).", "pydefect, finite-size charge corrections, 18 runs: 2 to 3 s each on 4 vCPUs, summing to 42 s.", "Its runs, timed or not, include those on the perfect crystal, and the semilocal search for the defect's structures."]}}